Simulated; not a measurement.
{"guest": "O", "face": "PtSi(011)", "about": "O on the face and between the atoms under it. That bears on whether it gathers at the face of a growing film of PtSi, or is buried in it. The face was cut from the crystal with a = 5.66, b = 3.63, c = 5.97 Å, with Si outermost.", "coverage": "4 O atoms in the cell, or 5.1 on each nm². One goes under the face while the others stay on their sites.", "method": "Plane-wave PAW DFT in VASP 6.6.1, with its usual datasets at 450 eV. rev-vdW-DF2 made the structures, from the proposals of the learned potential PET-MAD. RPBE, BEEF-vdW and r²SCAN+rVV10 are single points on those, with all lengths scaled to each one's own lattice. The face is an ideal one, in a small cell with no other defect, and energies are electronic unless they say otherwise. The slab is Pt32Si32, 11.3 Å thick with its lowest 20 atoms held, in a cell of 0.79 nm² by 24.9 Å. Its k-mesh is 3×3 for structures and 4×4 shifted for energies, which are extrapolated from a Gaussian smearing of 0.2 eV, and have a dipole correction. The slab's runs have no spin, and each state was tested for a magnet from one start in rev-vdW-DF2. As the clean slab relaxed, an atom moved by 0.34 Å from the ideal cut. Against rev-vdW-DF2's, lengths are +0.7% in RPBE, +0.5% in BEEF-vdW, -0.5% in r²SCAN+rVV10. A depth is measured from the surface that a ball of radius 4 Å traces as it rolls over the film's nuclei. An atom is on the face where that is negative, shallow down to 2.37 Å, and deep from there to 4.73 Å.", "search": "PET-MAD relaxed 64 layers on the lone atom's sites, and DFT 2 of them. The layer is the lowest whose atoms all stay apart and on the face. It was then lowered by 4 moves of a single atom each to a better site on the face. The atom that goes under is PET-MAD's most weakly bound, among those whose removal moves no other by over 0.9 Å, if there are any. PET-MAD relaxed 480 starts of that atom, on the face and under it, and found 106 minima that leave the other atoms on their sites. DFT relaxed the lowest few of each zone, and also started in up to three shallow holes where PET-MAD has no minimum. A zone's state is the lowest that ended there. Any structure in which whole planes of the film had slid was set aside, even if lower, since these values are for the unfaulted film. PET-MAD then tried 192 bands between near minima, and 96 pushes of the atom. A top is the highest saddle that DFT converged on the lowest route that was found between two states, and was followed down on both sides. A route may begin at any site on the face whose depth is less than −0.8 Å, since moves along the face are taken to be easier. A lower state or route may exist, and a hop this near the face needn't have the bulk's barrier. Last, as a test, each buried state with a film atom over 0.6 Å off its clean site was shaken at random, by about 0.08 Å an atom, and relaxed again. One such shake can miss an unstable state.", "known_errors": ["Our check against measurements, mostly quoted ones, had only lone atoms in pure metals, with no halogen and only two on a lattice site. It added the interstitials' zero-point energies. For the deepest H's energy against the enthalpy of solution in the bulk, in 14 cases (H), rev-vdW-DF2 was off by a mean 0.11 eV (24% of their mean size), and by 21% in the changes between them, which met our mark. The first figure is 42% in RPBE, 52% in BEEF-vdW and 23% in r²SCAN+rVV10. For the face's state against the deepest, beside the enthalpy of segregation, in 15 cases (C, S, Si and H), rev-vdW-DF2 was off by a mean 0.29 eV (23% of their mean size), and by 56% in the changes between them, which missed our mark. The first figure is 25% in RPBE, 25% in BEEF-vdW and 30% in r²SCAN+rVV10. Those on a lattice site were off by 0.70 eV (50%) and 0.75 eV (79%), against measurements that we had marked beforehand as weak.", "For the barriers against measured ones, most of which are of diffusion in the bulk and were set beside the inner hop's, in 15 cases (C, H, N and O), rev-vdW-DF2 was off by a mean 0.24 eV (18% of their mean size), and by 34% in the changes between them, which missed our mark. The first figure is 17% in RPBE, 19% in BEEF-vdW and 19% in r²SCAN+rVV10.", "In random samples, the differences between a case's states and tops moved by a mean 0.01 eV (1% of their mean size) and at most 0.10 eV, in 174 cases, with two more k-points each way in rev-vdW-DF2. Lone atoms' formation energies then moved by a mean 0.01 eV (1% of their mean size) and at most 0.14 eV, in 171 cases. The Bader charges' grid wasn't tested.", "Our DFT code, a second code with its own datasets, differed on the energies between states and tops by a mean 0.02 eV (1% of their mean size) and at most 0.14 eV, in 122 cases, and in r²SCAN+rVV10 by a mean 0.02 eV (1% of their mean size) and at most 0.15 eV, in 122 cases. It didn't repeat the formation energies.", "On lattice sites, a larger slab moved those differences in rev-vdW-DF2 by a mean 0.11 eV (13% of their mean size) and at most 0.53 eV, in 18 cases, and the formation energies by a mean 0.09 eV (5% of their mean size) and at most 0.59 eV, in 20 cases.", "Between the atoms, a larger slab moved those differences in rev-vdW-DF2 by a mean 0.08 eV (4% of their mean size) and at most 0.37 eV, in 9 cases, and the formation energies by a mean 0.05 eV (4% of their mean size) and at most 0.20 eV, in 9 cases.", "With three times the starts, on the same potential, 1 of 119 states and 1 of 15 tops were new or over 0.05 eV lower."], "states": {"on the face": {"mean_formation_energy_eV": {"from": "H2O less H2, in the gas", "rev-vdW-DF2": -1.03, "RPBE": -0.8, "BEEF-vdW": -1.07, "r²SCAN+rVV10": -1.24, "range": "0.44 eV, 43% of their mean size", "signs": "agree"}, "in_rev-vdW-DF2": {"depth_Å": -1.23, "height_over_the_clean_face's_outermost_atoms_Å": 1.55, "nearest_neighbours_Å": {"Si": [1.67, 1.74]}, "nearest_other_guest_Å": 2.87, "bader_charge_e": -1.56, "largest_move_of_a_film_atom_Å": 1.69, "strain_energy_of_the_film_without_its_guests_on_the_structures_mesh_eV": 3.21, "wavenumbers_cm-1": "249 514 628", "it_and_its_neighbours_Å": "O 0.00 0.00 1.55; Si -1.07 0.81 0.55; Si 1.29 -0.67 0.59; O -2.12 1.92 1.23; O 2.43 -1.74 1.31; O -1.49 -4.30 1.11"}}, "shallow": {"energy_over_that_on_the_face_eV": {"rev-vdW-DF2": 2.72, "RPBE": 2.83, "BEEF-vdW": 2.76, "r²SCAN+rVV10": 3.05, "range": "0.33 eV, 12% of their mean size", "signs": "agree"}, "in_rev-vdW-DF2": {"depth_Å": 1.62, "height_over_the_clean_face's_outermost_atoms_Å": -2.62, "nearest_neighbours_Å": {"Si": [1.7, 1.74]}, "nearest_other_guest_Å": 5.68, "bader_charge_e": -1.5, "largest_move_of_a_film_atom_Å": 1.61, "strain_energy_of_the_film_without_its_guests_on_the_structures_mesh_eV": 3.45, "wavenumbers_cm-1": "258 547 654", "it_and_its_neighbours_Å": "O 0.00 0.00 -2.62; Si -1.68 -0.25 -2.68; Si 0.69 0.36 -1.07; O -4.23 1.22 1.33; O 1.43 -3.73 1.41; O 4.04 3.93 1.15"}}, "deep": {"energy_over_that_on_the_face_eV": {"rev-vdW-DF2": 2.73, "RPBE": 3.02, "BEEF-vdW": 2.93, "r²SCAN+rVV10": 3.1, "range": "0.37 eV, 13% of their mean size", "signs": "agree"}, "in_rev-vdW-DF2": {"depth_Å": 3.78, "height_over_the_clean_face's_outermost_atoms_Å": -4.57, "nearest_neighbours_Å": {"Si": [1.77, 1.84, 1.87]}, "nearest_other_guest_Å": 6.37, "bader_charge_e": -1.61, "largest_move_of_a_film_atom_Å": 1.55, "strain_energy_of_the_film_without_its_guests_on_the_structures_mesh_eV": 4.1, "wavenumbers_cm-1": "319 383 572", "it_and_its_neighbours_Å": "O 0.00 0.00 -4.57; Si 0.00 -1.67 -5.16; Si 0.08 1.31 -5.86; Si 1.28 0.26 -3.24; O 2.50 0.20 1.28; O -1.16 -3.90 1.29; O 1.38 2.84 1.13"}}}, "barriers": {"from the face to the shallow state": "Unknown, which doesn't show that it's high. The search with the potential found no route.", "from the shallow state to the deep state": "Unknown, which doesn't show that it's high. The search with the potential found no route."}, "doubts": ["Some of these results are doubtful; see the notes after them."], "notes_on_the_results": {"doubts": ["The layer has rebuilt the face, with one of the film's atoms 1.7 Å off its clean site. The film's sites are counted from that form, and other such forms may be lower.", "The shallow state has one of the film's atoms 1.7 Å off its site, so its energy includes that rearrangement.", "The shallow state isn't the lowest that was found. A structure with one of the film's atoms moved by over 1.5 Å lies 1.41 eV lower, in rev-vdW-DF2 on the structures' mesh, and such structures weren't sought for themselves.", "The deep state has one of the film's atoms 1.5 Å off its site, so its energy includes that rearrangement."]}, "run_times": ["rev-vdW-DF2 single points on a crystal at several volumes in VASP (8 atoms): 790 s on 16 vCPUs (AMD EPYC).", "RPBE single points on a crystal at several volumes in VASP (8 atoms): 208 s on 16 vCPUs (AMD EPYC).", "BEEF-vdW single points on a crystal at several volumes in VASP (8 atoms): 862 s on 16 vCPUs (AMD EPYC).", "r²SCAN+rVV10 single points on a crystal at several volumes in VASP (8 atoms): 845 s on 16 vCPUs (AMD EPYC).", "a search with the learned potential PET-MAD, 18 runs (64 to 68 atoms): 14 to 5,416 s each on 16 vCPUs (AMD EPYC, Intel Xeon).", "rev-vdW-DF2 relaxation of a slab in VASP, with the learned potential PET-MAD choosing the steps, 32 runs (64 to 68 atoms): 661 to 2,493 s each on 16 vCPUs (AMD EPYC, Intel Xeon).", "rev-vdW-DF2 single point on a slab in VASP, with Bader's charges by critic2, 9 runs (64 to 68 atoms): 338 to 1,545 s each on 16 vCPUs (AMD EPYC, Intel Xeon).", "RPBE, BEEF-vdW and r²SCAN+rVV10 single points on a slab in VASP, 7 runs (64 to 68 atoms): 1,931 to 4,785 s each on 16 vCPUs (AMD EPYC, Intel Xeon).", "rev-vdW-DF2 test for spin in VASP (64 atoms): 1,245 s on 16 vCPUs (AMD EPYC).", "rev-vdW-DF2 test for spin, force constants of a guest, and single point without it in VASP, 6 runs (68 atoms): 1,571 to 2,912 s each on 16 vCPUs (AMD EPYC, Intel Xeon).", "rev-vdW-DF2 search for a saddle in VASP, with the learned potential PET-MAD choosing the steps, 6 runs (68 atoms): 1,460 to 2,986 s each on 16 vCPUs (AMD EPYC, Intel Xeon).", "rev-vdW-DF2 relaxations from a saddle's two sides in VASP, with the learned potential PET-MAD choosing the steps, 2 runs (68 atoms): 3,711 to 5,999 s each on 16 vCPUs (AMD EPYC).", "rev-vdW-DF2 band between two minima in VASP, with the learned potential PET-MAD choosing the steps, 2 runs (68 atoms): 1,939 to 20,340 s each on 32 vCPUs (AMD EPYC).", "rev-vdW-DF2 relaxation of a molecule, and its single points in four functionals, in VASP, 2 runs (2 to 3 atoms): 132 to 209 s each on 16 vCPUs (AMD EPYC)."]}